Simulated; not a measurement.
{"material": "amorphous Zr₀.₇Si₀.₃O₂ on GaN", "family": "amorphous insulators on GaN and silicon carbide", "design": {"channel": "GaN", "host": "Zr", "guest": "Si", "share": 0.3, "nitrogen": 0}, "what": "one periodic stack of amorphous Zr₀.₇Si₀.₃O₂ and GaN(0001), with two interfaces", "formula": "Ga120Zr26H18N120O83Si11", "method": "Quenched from the melt with the learned potential PET-MAD, and partly relaxed in r²SCAN with the channel's inner planes held. The barriers use this stack's line-up, HSE06 edges for the channel, and dielectric-dependent PBE0 edges for the vibrating glass. The channel is two mirrored halves, whose backs are capped with hydrogen and face each other across a gap.", "check_against_measurements": {"summary": "Barriers for holes were compared with 18 photoemission values from three groups, mostly of simple oxides on GaN. A change of insulator within one group's values was 0.63 eV off, against 1.03 eV for predicting no change, but among the metal oxides alone it was hardly better than predicting no change. Barriers for electrons failed the same check (1.6 eV off, no better than no change), and oxynitrides, the interface's own dipole and the other properties are unchecked.", "properties": {"barrier for holes": {"bar": "missed, with an error in a change of 0.63 eV, where 0.5 was allowed and predicting no change gives 1.03", "least_change_taken_as_resolved": "0.65 eV"}}, "failed": {"barrier for electrons": "an error in a change of 1.63 eV, against a bar of 0.50 and 1.60 for predicting no change"}}, "known_limit": "Against 12 measured cases on GaN and SiC, ten of this method's conduction edges were within about 0.8 eV, as often high as low. MgO's was about 3 eV too low, and that of an oxide of Al and Ti 1.5 eV too high. So a change in the barrier for electrons between insulators was no better than predicting none.", "caveats": ["By our own rule, a cell is partly crystallised if its cations' strongest Bragg peak is over half a perfect crystal's. Glassy ones have 0.15 to 0.4 of it, and some lie between.", "The hybrid's gaps of these glasses can miss those of real films by about 2 eV either way. Silica's is 9.9 eV against a measured 8.9 (Afanas'ev and Stesmans, 2000), and MgO's barriers on GaN are 2.3 eV for holes and 0.1 for electrons, against a measured 1.2 and 2.8 (Supardan and colleagues, 2019)."], "against_photoemission": "This very pair wasn't compared. In the check's ZrO₂ on GaN, the insulator's conduction edge over the channel's valence edge is 0.32 eV below one group's measured value, and the barrier for holes is 0.75 eV above one group's measured value. This design may miss by another amount.", "quench_ps": 13.8, "partly_crystallised": false, "strongest_bragg_peak_of_the_cations": 0.225, "barriers_ev": {"electrons": 2.067, "holes": 1.003}, "r2scan_gap_at_one_k_point_ev": 1.651, "largest_force_left_ev_angstrom": 0.042, "structure_from_learned_potential": {"lattice_angstrom": [[9.567, 5.524, 0.0], [-9.567, 5.524, 0.0], [0.0, 0.0, 46.258]], "sites_fractional": [["Ga", 0.9927, 0.4973, 0.6069], ["Ga", 0.1676, 0.8325, 0.6068], ["Ga", 0.99, 0.9976, 0.6072], ["Ga", 0.1567, 0.3288, 0.6052], ["Ga", 0.3238, 0.6632, 0.6089], ["Ga", 0.3284, 0.1657, 0.607], ["Ga", 0.4981, 0.5021, 0.6091], ["Ga", 0.6599, 0.8295, 0.6049], ["Ga", 0.4989, 0.0034, 0.6076], ["Ga", 0.6647, 0.3384, 0.6056], ["Ga", 0.8337, 0.6686, 0.6055], ["Ga", 0.8299, 0.1661, 0.6061], ["N", 0.1603, 0.6629, 0.5925], ["N", 0.3335, 0.0034, 0.5924], ["N", 0.16, 0.1622, 0.5931], ["N", 0.3301, 0.4971, 0.594], ["N", 0.4913, 0.8314, 0.594], ["N", 0.4943, 0.3344, 0.5938], ["N", 0.6624, 0.6636, 0.5925], ["N", 0.8285, 0.9992, 0.5918], ["N", 0.6651, 0.1696, 0.5927], ["N", 0.8312, 0.5014, 0.5915], ["N", 0.0016, 0.8381, 0.5934], ["N", 0.9929, 0.3309, 0.5915], ["Ga", 0.166, 0.6659, 0.5508], ["Ga", 0.3337, 0.0006, 0.5507], ["Ga", 0.1658, 0.1656, 0.5507], ["Ga", 0.3337, 0.5001, 0.5513], ["Ga", 0.4978, 0.833, 0.5512], ["Ga", 0.499, 0.3338, 0.5511], ["Ga", 0.6657, 0.6655, 0.5505], ["Ga", 0.8334, 0.0004, 0.5501], ["Ga", 0.6665, 0.1669, 0.5506], ["Ga", 0.8337, 0.5001, 0.5501], ["Ga", 0.0009, 0.8345, 0.5508], ["Ga", 0.9988, 0.3332, 0.55], ["N", 0.0, 0.5, 0.5366], ["N", 0.1667, 0.8333, 0.5366], ["N", 0.0, 0.0, 0.5366], ["N", 0.1667, 0.3333, 0.5366], ["N", 0.3333, 0.6667, 0.5366], ["N", 0.3333, 0.1667, 0.5366], ["N", 0.5, 0.5, 0.5366], ["N", 0.6667, 0.8333, 0.5366], ["N", 0.5, 0.0, 0.5366], ["N", 0.6667, 0.3333, 0.5366], ["N", 0.8333, 0.6667, 0.5366], ["N", 0.8333, 0.1667, 0.5366], ["Ga", 0.0, 0.5, 0.4943], ["Ga", 0.1667, 0.8333, 0.4943], ["Ga", 0.0, 0.0, 0.4943], ["Ga", 0.1667, 0.3333, 0.4943], ["Ga", 0.3333, 0.6667, 0.4943], ["Ga", 0.3333, 0.1667, 0.4943], ["Ga", 0.5, 0.5, 0.4943], ["Ga", 0.6667, 0.8333, 0.4943], ["Ga", 0.5, 0.0, 0.4943], ["Ga", 0.6667, 0.3333, 0.4943], ["Ga", 0.8333, 0.6667, 0.4943], ["Ga", 0.8333, 0.1667, 0.4943], ["N", 0.1667, 0.6667, 0.4804], ["N", 0.3333, 1.0, 0.4804], ["N", 0.1667, 0.1667, 0.4804], ["N", 0.3333, 0.5, 0.4804], ["N", 0.5, 0.8333, 0.4804], ["N", 0.5, 0.3333, 0.4804], ["N", 0.6667, 0.6667, 0.4804], ["N", 0.8333, 1.0, 0.4804], ["N", 0.6667, 0.1667, 0.4804], ["N", 0.8333, 0.5, 0.4804], ["N", 0.0, 0.8333, 0.4804], ["N", 1.0, 0.3333, 0.4804], ["Ga", 0.1667, 0.6667, 0.4381], ["Ga", 0.3333, 1.0, 0.4381], ["Ga", 0.1667, 0.1667, 0.4381], ["Ga", 0.3333, 0.5, 0.4381], ["Ga", 0.5, 0.8333, 0.4381], ["Ga", 0.5, 0.3333, 0.4381], ["Ga", 0.6667, 0.6667, 0.4381], ["Ga", 0.8333, 1.0, 0.4381], ["Ga", 0.6667, 0.1667, 0.4381], ["Ga", 0.8333, 0.5, 0.4381], ["Ga", 0.0, 0.8333, 0.4381], ["Ga", 1.0, 0.3333, 0.4381], ["N", 0.0, 0.5, 0.4243], ["N", 0.1667, 0.8333, 0.4243], ["N", 0.0, 0.0, 0.4243], ["N", 0.1667, 0.3333, 0.4243], ["N", 0.3333, 0.6667, 0.4243], ["N", 0.3333, 0.1667, 0.4243], ["N", 0.5, 0.5, 0.4243], ["N", 0.6667, 0.8333, 0.4243], ["N", 0.5, 0.0, 0.4243], ["N", 0.6667, 0.3333, 0.4243], ["N", 0.8333, 0.6667, 0.4243], ["N", 0.8333, 0.1667, 0.4243], ["Ga", 0.0, 0.5, 0.382], ["Ga", 0.1667, 0.8333, 0.382], ["Ga", 0.0, 0.0, 0.382], ["Ga", 0.1667, 0.3333, 0.382], ["Ga", 0.3333, 0.6667, 0.382], ["Ga", 0.3333, 0.1667, 0.382], ["Ga", 0.5, 0.5, 0.382], ["Ga", 0.6667, 0.8333, 0.382], ["Ga", 0.5, 0.0, 0.382], ["Ga", 0.6667, 0.3333, 0.382], ["Ga", 0.8333, 0.6667, 0.382], ["Ga", 0.8333, 0.1667, 0.382], ["N", 0.1667, 0.6667, 0.3681], ["N", 0.3333, 1.0, 0.3681], ["N", 0.1667, 0.1667, 0.3681], ["N", 0.3333, 0.5, 0.3681], ["N", 0.5, 0.8333, 0.3681], ["N", 0.5, 0.3333, 0.3681], ["N", 0.6667, 0.6667, 0.3681], ["N", 0.8333, 1.0, 0.3681], ["N", 0.6667, 0.1667, 0.3681], ["N", 0.8333, 0.5, 0.3681], ["N", 0.0, 0.8333, 0.3681], ["N", 1.0, 0.3333, 0.3681], ["H", 0.3333, 1.0, 0.3461], ["H", 0.1667, 0.1667, 0.3461], ["H", 0.3333, 0.5, 0.3461], ["H", 0.5, 0.8333, 0.3461], ["H", 0.6667, 0.6667, 0.3461], ["H", 0.6667, 0.1667, 0.3461], ["H", 0.8333, 0.5, 0.3461], ["H", 0.0, 0.8333, 0.3461], ["H", 1.0, 0.3333, 0.3461], ["Ga", 0.0085, 0.5089, 0.0014], ["Ga", 0.172, 0.8399, 0.0003], ["Ga", 0.0058, 0.0032, 0.0], ["Ga", 0.1699, 0.3393, 0.0026], ["Ga", 0.3367, 0.6702, 0.0007], ["Ga", 0.3343, 0.1695, 0.0024], ["Ga", 0.5008, 0.5011, 0.9997], ["Ga", 0.6705, 0.8365, 0.0066], ["Ga", 0.5019, 0.0081, 0.0016], ["Ga", 0.6679, 0.3358, 0.9983], ["Ga", 0.8387, 0.6653, 0.9979], ["Ga", 0.8413, 0.1704, 0.9981], ["N", 0.1734, 0.675, 0.015], ["N", 0.334, 0.0036, 0.0155], ["N", 0.1676, 0.1698, 0.0158], ["N", 0.3384, 0.5059, 0.0145], ["N", 0.5045, 0.8398, 0.0138], ["N", 0.5037, 0.3358, 0.0138], ["N", 0.6716, 0.6688, 0.013], ["N", 0.8383, 0.0027, 0.0138], ["N", 0.6754, 0.1725, 0.013], ["N", 0.8348, 0.4991, 0.0138], ["N", 0.0013, 0.8341, 0.0128], ["N", 0.0017, 0.3378, 0.0139], ["Ga", 0.1672, 0.6679, 0.0566], ["Ga", 0.3327, 0.0001, 0.057], ["Ga", 0.1668, 0.1668, 0.057], ["Ga", 0.3341, 0.5007, 0.0564], ["Ga", 0.4991, 0.8341, 0.0569], ["Ga", 0.5011, 0.3334, 0.056], ["Ga", 0.6677, 0.6652, 0.0563], ["Ga", 0.8359, 0.0024, 0.0566], ["Ga", 0.669, 0.1688, 0.0555], ["Ga", 0.8331, 0.4994, 0.0557], ["Ga", 0.0, 0.833, 0.0555], ["Ga", 0.9997, 0.3338, 0.0561], ["N", 0.0, 0.5, 0.07], ["N", 0.1667, 0.8333, 0.07], ["N", 0.0, 0.0, 0.07], ["N", 0.1667, 0.3333, 0.07], ["N", 0.3333, 0.6667, 0.07], ["N", 0.3333, 0.1667, 0.07], ["N", 0.5, 0.5, 0.07], ["N", 0.6667, 0.8333, 0.07], ["N", 0.5, 0.0, 0.07], ["N", 0.6667, 0.3333, 0.07], ["N", 0.8333, 0.6667, 0.07], ["N", 0.8333, 0.1667, 0.07], ["Ga", 0.0, 0.5, 0.1123], ["Ga", 0.1667, 0.8333, 0.1123], ["Ga", 0.0, 0.0, 0.1123], ["Ga", 0.1667, 0.3333, 0.1123], ["Ga", 0.3333, 0.6667, 0.1123], ["Ga", 0.3333, 0.1667, 0.1123], ["Ga", 0.5, 0.5, 0.1123], ["Ga", 0.6667, 0.8333, 0.1123], ["Ga", 0.5, 0.0, 0.1123], ["Ga", 0.6667, 0.3333, 0.1123], ["Ga", 0.8333, 0.6667, 0.1123], ["Ga", 0.8333, 0.1667, 0.1123], ["N", 0.1667, 0.6667, 0.1261], ["N", 0.3333, 1.0, 0.1261], ["N", 0.1667, 0.1667, 0.1261], ["N", 0.3333, 0.5, 0.1261], ["N", 0.5, 0.8333, 0.1261], ["N", 0.5, 0.3333, 0.1261], ["N", 0.6667, 0.6667, 0.1261], ["N", 0.8333, 1.0, 0.1261], ["N", 0.6667, 0.1667, 0.1261], ["N", 0.8333, 0.5, 0.1261], ["N", 0.0, 0.8333, 0.1261], ["N", 1.0, 0.3333, 0.1261], ["Ga", 0.1667, 0.6667, 0.1684], ["Ga", 0.3333, 1.0, 0.1684], ["Ga", 0.1667, 0.1667, 0.1684], ["Ga", 0.3333, 0.5, 0.1684], ["Ga", 0.5, 0.8333, 0.1684], ["Ga", 0.5, 0.3333, 0.1684], ["Ga", 0.6667, 0.6667, 0.1684], ["Ga", 0.8333, 1.0, 0.1684], ["Ga", 0.6667, 0.1667, 0.1684], ["Ga", 0.8333, 0.5, 0.1684], ["Ga", 0.0, 0.8333, 0.1684], ["Ga", 1.0, 0.3333, 0.1684], ["N", 0.0, 0.5, 0.1823], ["N", 0.1667, 0.8333, 0.1823], ["N", 0.0, 0.0, 0.1823], ["N", 0.1667, 0.3333, 0.1823], ["N", 0.3333, 0.6667, 0.1823], ["N", 0.3333, 0.1667, 0.1823], ["N", 0.5, 0.5, 0.1823], ["N", 0.6667, 0.8333, 0.1823], ["N", 0.5, 0.0, 0.1823], ["N", 0.6667, 0.3333, 0.1823], ["N", 0.8333, 0.6667, 0.1823], ["N", 0.8333, 0.1667, 0.1823], ["Ga", 0.0, 0.5, 0.2246], ["Ga", 0.1667, 0.8333, 0.2246], ["Ga", 0.0, 0.0, 0.2246], ["Ga", 0.1667, 0.3333, 0.2246], ["Ga", 0.3333, 0.6667, 0.2246], ["Ga", 0.3333, 0.1667, 0.2246], ["Ga", 0.5, 0.5, 0.2246], ["Ga", 0.6667, 0.8333, 0.2246], ["Ga", 0.5, 0.0, 0.2246], ["Ga", 0.6667, 0.3333, 0.2246], ["Ga", 0.8333, 0.6667, 0.2246], ["Ga", 0.8333, 0.1667, 0.2246], ["N", 0.1667, 0.6667, 0.2384], ["N", 0.3333, 1.0, 0.2384], ["N", 0.1667, 0.1667, 0.2384], ["N", 0.3333, 0.5, 0.2384], ["N", 0.5, 0.8333, 0.2384], ["N", 0.5, 0.3333, 0.2384], ["N", 0.6667, 0.6667, 0.2384], ["N", 0.8333, 1.0, 0.2384], ["N", 0.6667, 0.1667, 0.2384], ["N", 0.8333, 0.5, 0.2384], ["N", 0.0, 0.8333, 0.2384], ["N", 1.0, 0.3333, 0.2384], ["H", 0.3333, 1.0, 0.2605], ["H", 0.1667, 0.1667, 0.2605], ["H", 0.3333, 0.5, 0.2605], ["H", 0.5, 0.8333, 0.2605], ["H", 0.6667, 0.6667, 0.2605], ["H", 0.6667, 0.1667, 0.2605], ["H", 0.8333, 0.5, 0.2605], ["H", 0.0, 0.8333, 0.2605], ["H", 1.0, 0.3333, 0.2605], ["O", 0.7534, 0.6904, 0.7024], ["O", 0.1704, 0.778, 0.7578], ["O", 0.674, 0.0229, 0.9198], ["O", 0.5987, 0.6877, 0.7597], ["O", 0.3219, 0.3119, 0.7526], ["O", 0.8892, 0.2412, 0.8446], ["O", 0.4832, 0.3761, 0.808], ["O", 0.9222, 0.6439, 0.8624], ["O", 0.3823, 0.9791, 0.7947], ["Zr", 0.9806, 0.1292, 0.8596], ["Si", 0.1491, 0.5394, 0.8874], ["O", 0.0998, 0.1628, 0.7139], ["O", 0.169, 0.4167, 0.9019], ["O", 0.7296, 0.5314, 0.9068], ["O", 0.6036, 0.0008, 0.8515], ["Si", 0.7586, 0.5364, 0.8714], ["O", 0.3774, 0.7281, 0.7773], ["Zr", 0.9814, 0.6888, 0.7826], ["Zr", 0.7293, 0.5486, 0.6729], ["O", 0.9812, 0.4594, 0.6455], ["O", 0.9534, 0.0113, 0.6495], ["O", 0.5045, 0.6453, 0.811], ["Si", 0.9381, 0.5101, 0.7145], ["Zr", 0.7307, 0.0888, 0.8163], ["Si", 0.1808, 0.1647, 0.7425], ["O", 0.1685, 0.324, 0.9633], ["O", 0.1315, 0.8742, 0.9032], ["O", 0.5656, 0.1425, 0.7498], ["O", 0.8511, 0.6715, 0.6441], ["Zr", 0.5907, 0.142, 0.93], ["O", 0.0982, 0.5101, 0.8548], ["Si", 0.2444, 0.3267, 0.894], ["O", 0.0538, 0.5613, 0.8035], ["O", 0.9827, 0.8431, 0.7555], ["Zr", 0.893, 0.9399, 0.7804], ["O", 0.147, 0.9824, 0.6862], ["O", 0.6493, 0.9074, 0.7918], ["O", 0.8078, 0.1844, 0.7716], ["Zr", 0.7264, 0.0731, 0.7347], ["O", 0.4088, 0.4243, 0.8988], ["O", 0.111, 0.8347, 0.8158], ["O", 0.7869, 0.4276, 0.6971], ["Zr", 0.3323, 0.9929, 0.6705], ["O", 0.7516, 0.9589, 0.6928], ["O", 0.0413, 0.0319, 0.9607], ["Zr", 0.2462, 0.5952, 0.8116], ["O", 0.187, 0.2526, 0.8633], ["O", 0.201, 0.8633, 0.9599], ["O", 0.8346, 0.7529, 0.8001], ["Zr", 0.869, 0.4951, 0.9363], ["O", 0.4904, 0.0576, 0.9649], ["Si", 0.2708, 0.9758, 0.8167], ["O", 0.8642, 0.1447, 0.96], ["O", 0.3403, 0.6892, 0.9616], ["Zr", 0.6837, 0.2189, 0.6708], ["O", 0.8128, 0.2857, 0.9232], ["Zr", 0.4784, 0.2639, 0.7296], ["Zr", 0.1371, 0.4671, 0.6674], ["Zr", 0.0655, 0.8457, 0.862], ["O", 0.5162, 0.0477, 0.647], ["O", 0.2974, 0.9565, 0.8521], ["O", 0.9069, 0.5017, 0.75], ["O", 0.5077, 0.1671, 0.6939], ["Zr", 0.6448, 0.7674, 0.7175], ["O", 0.714, 0.2625, 0.8128], ["Zr", 0.6404, 0.5691, 0.8096], ["O", 0.8099, 0.9489, 0.7442], ["O", 0.9347, 0.1405, 0.9014], ["O", 0.0401, 0.546, 0.9621], ["O", 0.5176, 0.4167, 0.699], ["Zr", 0.4223, 0.8837, 0.869], ["O", 0.0426, 0.5646, 0.9086], ["Zr", 0.7357, 0.3322, 0.7713], ["O", 0.6132, 0.4006, 0.7562], ["O", 0.5253, 0.5176, 0.6502], ["O", 0.2222, 0.8428, 0.644], ["O", 0.3974, 0.9491, 0.9129], ["O", 0.7898, 0.2101, 0.7046], ["O", 0.293, 0.617, 0.6471], ["O", 0.7521, 0.39, 0.8655], ["Si", 0.7922, 0.9811, 0.6589], ["O", 0.1948, 0.1906, 0.9172], ["Si", 0.4397, 0.4883, 0.6814], ["O", 0.5086, 0.5008, 0.9608], ["Si", 0.1642, 0.1867, 0.9521], ["O", 0.8485, 0.6326, 0.9598], ["O", 0.8951, 0.0458, 0.8185], ["Zr", 0.3819, 0.9066, 0.7526], ["O", 0.2748, 0.3789, 0.682], ["Zr", 0.536, 0.4157, 0.9277], ["O", 0.2905, 0.6894, 0.8957], ["O", 0.0545, 0.4696, 0.7063], ["Si", 0.5336, 0.7473, 0.7832], ["Zr", 0.2727, 0.0218, 0.9277], ["O", 0.3474, 0.7358, 0.8411], ["O", 0.3017, 0.1538, 0.6476], ["Zr", 0.8927, 0.4228, 0.8347], ["Zr", 0.2883, 0.2847, 0.7979], ["O", 0.9934, 0.6695, 0.7043], ["O", 0.2183, 0.4066, 0.8107], ["O", 0.3065, 0.1789, 0.9626], ["O", 0.6778, 0.8406, 0.6437], ["O", 0.8044, 0.5102, 0.8024], ["O", 0.5407, 0.8896, 0.7344], ["O", 0.1029, 0.2878, 0.6438], ["O", 0.3071, 0.8933, 0.7103], ["O", 0.6747, 0.3622, 0.6454], ["O", 0.2435, 0.1049, 0.8173], ["O", 0.2667, 0.0776, 0.7391], ["Zr", 0.1056, 0.8553, 0.7207], ["Zr", 0.218, 0.7128, 0.9368], ["O", 0.4699, 0.6304, 0.6973], ["O", 0.6665, 0.347, 0.9565], ["O", 0.0894, 0.1241, 0.7722], ["O", 0.7931, 0.1248, 0.6468], ["Zr", 0.1452, 0.16, 0.6709], ["Si", 0.835, 0.1461, 0.9256], ["O", 0.9675, 0.9431, 0.8647], ["O", 0.6607, 0.573, 0.8525], ["O", 0.4596, 0.2089, 0.9152]]}, "structure_after_r2scan": {"lattice_angstrom": [[9.567, 5.524, 0.0], [-9.567, 5.524, 0.0], [0.0, 0.0, 46.258]], "sites_fractional": [["Ga", 0.994, 0.4963, 0.6067], ["Ga", 0.1682, 0.8309, 0.6064], ["Ga", 0.9904, 0.9967, 0.6068], ["Ga", 0.1572, 0.3274, 0.6052], ["Ga", 0.3245, 0.6615, 0.6085], ["Ga", 0.3284, 0.1639, 0.6068], ["Ga", 0.4986, 0.5001, 0.6089], ["Ga", 0.66, 0.8282, 0.6045], ["Ga", 0.499, 0.0022, 0.6073], ["Ga", 0.6656, 0.3367, 0.6055], ["Ga", 0.8338, 0.6671, 0.6052], ["Ga", 0.8301, 0.1648, 0.6059], ["N", 0.1612, 0.6619, 0.5923], ["N", 0.3339, 0.0022, 0.5923], ["N", 0.1603, 0.1611, 0.593], ["N", 0.3307, 0.4953, 0.5938], ["N", 0.4919, 0.8306, 0.5938], ["N", 0.495, 0.3327, 0.5938], ["N", 0.6625, 0.6623, 0.5924], ["N", 0.8287, 0.9982, 0.5917], ["N", 0.6656, 0.1683, 0.5926], ["N", 0.8318, 0.5, 0.5915], ["N", 0.0019, 0.8369, 0.5933], ["N", 0.9934, 0.3295, 0.5915], ["Ga", 0.166, 0.6657, 0.5507], ["Ga", 0.3338, 0.0006, 0.5506], ["Ga", 0.1659, 0.1657, 0.5506], ["Ga", 0.3337, 0.4998, 0.5513], ["Ga", 0.4978, 0.8329, 0.5511], ["Ga", 0.4991, 0.3336, 0.5511], ["Ga", 0.6657, 0.6653, 0.5505], ["Ga", 0.8334, 0.0004, 0.55], ["Ga", 0.6666, 0.1669, 0.5506], ["Ga", 0.8338, 0.4999, 0.5501], ["Ga", 0.001, 0.8344, 0.5508], ["Ga", 0.9989, 0.3331, 0.5501], ["N", 0.0, 0.5, 0.5366], ["N", 0.1667, 0.8333, 0.5366], ["N", 0.0, 0.0, 0.5366], ["N", 0.1667, 0.3333, 0.5366], ["N", 0.3333, 0.6667, 0.5366], ["N", 0.3333, 0.1667, 0.5366], ["N", 0.5, 0.5, 0.5366], ["N", 0.6667, 0.8333, 0.5366], ["N", 0.5, 0.0, 0.5366], ["N", 0.6667, 0.3333, 0.5366], ["N", 0.8333, 0.6667, 0.5366], ["N", 0.8333, 0.1667, 0.5366], ["Ga", 0.0, 0.5, 0.4943], ["Ga", 0.1667, 0.8333, 0.4943], ["Ga", 0.0, 0.0, 0.4943], ["Ga", 0.1667, 0.3333, 0.4943], ["Ga", 0.3333, 0.6667, 0.4943], ["Ga", 0.3333, 0.1667, 0.4943], ["Ga", 0.5, 0.5, 0.4943], ["Ga", 0.6667, 0.8333, 0.4943], ["Ga", 0.5, 0.0, 0.4943], ["Ga", 0.6667, 0.3333, 0.4943], ["Ga", 0.8333, 0.6667, 0.4943], ["Ga", 0.8333, 0.1667, 0.4943], ["N", 0.1667, 0.6667, 0.4804], ["N", 0.3333, 1.0, 0.4804], ["N", 0.1667, 0.1667, 0.4804], ["N", 0.3333, 0.5, 0.4804], ["N", 0.5, 0.8333, 0.4804], ["N", 0.5, 0.3333, 0.4804], ["N", 0.6667, 0.6667, 0.4804], ["N", 0.8333, 1.0, 0.4804], ["N", 0.6667, 0.1667, 0.4804], ["N", 0.8333, 0.5, 0.4804], ["N", 0.0, 0.8333, 0.4804], ["N", 1.0, 0.3333, 0.4804], ["Ga", 0.1667, 0.6667, 0.4381], ["Ga", 0.3333, 1.0, 0.4381], ["Ga", 0.1667, 0.1667, 0.4381], ["Ga", 0.3333, 0.5, 0.4381], ["Ga", 0.5, 0.8333, 0.4381], ["Ga", 0.5, 0.3333, 0.4381], ["Ga", 0.6667, 0.6667, 0.4381], ["Ga", 0.8333, 1.0, 0.4381], ["Ga", 0.6667, 0.1667, 0.4381], ["Ga", 0.8333, 0.5, 0.4381], ["Ga", 0.0, 0.8333, 0.4381], ["Ga", 1.0, 0.3333, 0.4381], ["N", 0.0, 0.5, 0.4243], ["N", 0.1667, 0.8333, 0.4243], ["N", 0.0, 0.0, 0.4243], ["N", 0.1667, 0.3333, 0.4243], ["N", 0.3333, 0.6667, 0.4243], ["N", 0.3333, 0.1667, 0.4243], ["N", 0.5, 0.5, 0.4243], ["N", 0.6667, 0.8333, 0.4243], ["N", 0.5, 0.0, 0.4243], ["N", 0.6667, 0.3333, 0.4243], ["N", 0.8333, 0.6667, 0.4243], ["N", 0.8333, 0.1667, 0.4243], ["Ga", 0.0, 0.5, 0.382], ["Ga", 0.1667, 0.8333, 0.382], ["Ga", 0.0, 0.0, 0.382], ["Ga", 0.1667, 0.3333, 0.382], ["Ga", 0.3333, 0.6667, 0.382], ["Ga", 0.3333, 0.1667, 0.382], ["Ga", 0.5, 0.5, 0.382], ["Ga", 0.6667, 0.8333, 0.382], ["Ga", 0.5, 0.0, 0.382], ["Ga", 0.6667, 0.3333, 0.382], ["Ga", 0.8333, 0.6667, 0.382], ["Ga", 0.8333, 0.1667, 0.382], ["N", 0.1667, 0.6667, 0.3681], ["N", 0.3333, 1.0, 0.3681], ["N", 0.1667, 0.1667, 0.3681], ["N", 0.3333, 0.5, 0.3681], ["N", 0.5, 0.8333, 0.3681], ["N", 0.5, 0.3333, 0.3681], ["N", 0.6667, 0.6667, 0.3681], ["N", 0.8333, 1.0, 0.3681], ["N", 0.6667, 0.1667, 0.3681], ["N", 0.8333, 0.5, 0.3681], ["N", 0.0, 0.8333, 0.3681], ["N", 1.0, 0.3333, 0.3681], ["H", 0.3333, 1.0, 0.3461], ["H", 0.1667, 0.1667, 0.3461], ["H", 0.3333, 0.5, 0.3461], ["H", 0.5, 0.8333, 0.3461], ["H", 0.6667, 0.6667, 0.3461], ["H", 0.6667, 0.1667, 0.3461], ["H", 0.8333, 0.5, 0.3461], ["H", 0.0, 0.8333, 0.3461], ["H", 1.0, 0.3333, 0.3461], ["Ga", 0.0082, 0.5075, 0.0011], ["Ga", 0.1723, 0.8383, 1.0], ["Ga", 0.0051, 0.0015, 0.9996], ["Ga", 0.1693, 0.3371, 0.0016], ["Ga", 0.3368, 0.6687, 0.0002], ["Ga", 0.334, 0.168, 0.0023], ["Ga", 0.5004, 0.4996, 0.9992], ["Ga", 0.6702, 0.8352, 0.0063], ["Ga", 0.5013, 0.0066, 0.0016], ["Ga", 0.6685, 0.3345, 0.9982], ["Ga", 0.8383, 0.6637, 0.997], ["Ga", 0.8393, 0.1674, 0.9977], ["N", 0.1735, 0.6736, 0.0148], ["N", 0.3336, 0.0025, 0.0155], ["N", 0.1673, 0.1685, 0.0156], ["N", 0.3375, 0.5036, 0.0141], ["N", 0.5041, 0.8383, 0.0138], ["N", 0.5038, 0.3345, 0.0136], ["N", 0.6713, 0.6673, 0.0127], ["N", 0.8383, 0.0016, 0.0137], ["N", 0.6748, 0.1711, 0.0131], ["N", 0.8351, 0.4984, 0.0136], ["N", 0.0013, 0.8326, 0.0125], ["N", 0.001, 0.3355, 0.0134], ["Ga", 0.1673, 0.6678, 0.0564], ["Ga", 0.3325, 1.0, 0.0569], ["Ga", 0.1667, 0.1668, 0.0568], ["Ga", 0.3339, 0.5003, 0.0561], ["Ga", 0.499, 0.8339, 0.0567], ["Ga", 0.5011, 0.3333, 0.0559], ["Ga", 0.6677, 0.6649, 0.0561], ["Ga", 0.8359, 0.0023, 0.0565], ["Ga", 0.6689, 0.1687, 0.0555], ["Ga", 0.8331, 0.4993, 0.0556], ["Ga", 1.0, 0.8328, 0.0553], ["Ga", 0.9996, 0.3335, 0.0558], ["N", 0.0, 0.5, 0.07], ["N", 0.1667, 0.8333, 0.07], ["N", 0.0, 0.0, 0.07], ["N", 0.1667, 0.3333, 0.07], ["N", 0.3333, 0.6667, 0.07], ["N", 0.3333, 0.1667, 0.07], ["N", 0.5, 0.5, 0.07], ["N", 0.6667, 0.8333, 0.07], ["N", 0.5, 0.0, 0.07], ["N", 0.6667, 0.3333, 0.07], ["N", 0.8333, 0.6667, 0.07], ["N", 0.8333, 0.1667, 0.07], ["Ga", 0.0, 0.5, 0.1123], ["Ga", 0.1667, 0.8333, 0.1123], ["Ga", 0.0, 0.0, 0.1123], ["Ga", 0.1667, 0.3333, 0.1123], ["Ga", 0.3333, 0.6667, 0.1123], ["Ga", 0.3333, 0.1667, 0.1123], ["Ga", 0.5, 0.5, 0.1123], ["Ga", 0.6667, 0.8333, 0.1123], ["Ga", 0.5, 0.0, 0.1123], ["Ga", 0.6667, 0.3333, 0.1123], ["Ga", 0.8333, 0.6667, 0.1123], ["Ga", 0.8333, 0.1667, 0.1123], ["N", 0.1667, 0.6667, 0.1261], ["N", 0.3333, 1.0, 0.1261], ["N", 0.1667, 0.1667, 0.1261], ["N", 0.3333, 0.5, 0.1261], ["N", 0.5, 0.8333, 0.1261], ["N", 0.5, 0.3333, 0.1261], ["N", 0.6667, 0.6667, 0.1261], ["N", 0.8333, 1.0, 0.1261], ["N", 0.6667, 0.1667, 0.1261], ["N", 0.8333, 0.5, 0.1261], ["N", 0.0, 0.8333, 0.1261], ["N", 1.0, 0.3333, 0.1261], ["Ga", 0.1667, 0.6667, 0.1684], ["Ga", 0.3333, 1.0, 0.1684], ["Ga", 0.1667, 0.1667, 0.1684], ["Ga", 0.3333, 0.5, 0.1684], ["Ga", 0.5, 0.8333, 0.1684], ["Ga", 0.5, 0.3333, 0.1684], ["Ga", 0.6667, 0.6667, 0.1684], ["Ga", 0.8333, 1.0, 0.1684], ["Ga", 0.6667, 0.1667, 0.1684], ["Ga", 0.8333, 0.5, 0.1684], ["Ga", 0.0, 0.8333, 0.1684], ["Ga", 1.0, 0.3333, 0.1684], ["N", 0.0, 0.5, 0.1823], ["N", 0.1667, 0.8333, 0.1823], ["N", 0.0, 0.0, 0.1823], ["N", 0.1667, 0.3333, 0.1823], ["N", 0.3333, 0.6667, 0.1823], ["N", 0.3333, 0.1667, 0.1823], ["N", 0.5, 0.5, 0.1823], ["N", 0.6667, 0.8333, 0.1823], ["N", 0.5, 0.0, 0.1823], ["N", 0.6667, 0.3333, 0.1823], ["N", 0.8333, 0.6667, 0.1823], ["N", 0.8333, 0.1667, 0.1823], ["Ga", 0.0, 0.5, 0.2246], ["Ga", 0.1667, 0.8333, 0.2246], ["Ga", 0.0, 0.0, 0.2246], ["Ga", 0.1667, 0.3333, 0.2246], ["Ga", 0.3333, 0.6667, 0.2246], ["Ga", 0.3333, 0.1667, 0.2246], ["Ga", 0.5, 0.5, 0.2246], ["Ga", 0.6667, 0.8333, 0.2246], ["Ga", 0.5, 0.0, 0.2246], ["Ga", 0.6667, 0.3333, 0.2246], ["Ga", 0.8333, 0.6667, 0.2246], ["Ga", 0.8333, 0.1667, 0.2246], ["N", 0.1667, 0.6667, 0.2384], ["N", 0.3333, 1.0, 0.2384], ["N", 0.1667, 0.1667, 0.2384], ["N", 0.3333, 0.5, 0.2384], ["N", 0.5, 0.8333, 0.2384], ["N", 0.5, 0.3333, 0.2384], ["N", 0.6667, 0.6667, 0.2384], ["N", 0.8333, 1.0, 0.2384], ["N", 0.6667, 0.1667, 0.2384], ["N", 0.8333, 0.5, 0.2384], ["N", 0.0, 0.8333, 0.2384], ["N", 1.0, 0.3333, 0.2384], ["H", 0.3333, 1.0, 0.2605], ["H", 0.1667, 0.1667, 0.2605], ["H", 0.3333, 0.5, 0.2605], ["H", 0.5, 0.8333, 0.2605], ["H", 0.6667, 0.6667, 0.2605], ["H", 0.6667, 0.1667, 0.2605], ["H", 0.8333, 0.5, 0.2605], ["H", 0.0, 0.8333, 0.2605], ["H", 1.0, 0.3333, 0.2605], ["O", 0.7566, 0.689, 0.7014], ["O", 0.1701, 0.7657, 0.7571], ["O", 0.6749, 0.0234, 0.9153], ["O", 0.5927, 0.6763, 0.757], ["O", 0.3227, 0.3022, 0.7537], ["O", 0.8949, 0.2303, 0.8436], ["O", 0.4753, 0.352, 0.8082], ["O", 0.9214, 0.6357, 0.8623], ["O", 0.3782, 0.9717, 0.7939], ["Zr", 0.9829, 0.1171, 0.8592], ["Si", 0.1512, 0.5331, 0.8874], ["O", 0.1029, 0.1578, 0.7143], ["O", 0.1726, 0.4107, 0.9015], ["O", 0.7291, 0.521, 0.9059], ["O", 0.6082, 0.9889, 0.8499], ["Si", 0.7584, 0.5237, 0.8705], ["O", 0.3814, 0.723, 0.7776], ["Zr", 0.983, 0.6755, 0.7821], ["Zr", 0.732, 0.5447, 0.6728], ["O", 0.9877, 0.461, 0.6452], ["O", 0.9525, 0.0086, 0.6492], ["O", 0.5022, 0.6234, 0.8086], ["Si", 0.9381, 0.5023, 0.7142], ["Zr", 0.736, 0.0765, 0.8154], ["Si", 0.1823, 0.1559, 0.7429], ["O", 0.1645, 0.3173, 0.9624], ["O", 0.1363, 0.8664, 0.9036], ["O", 0.5692, 0.1398, 0.7495], ["O", 0.8495, 0.6671, 0.6437], ["Zr", 0.5936, 0.1371, 0.9304], ["O", 0.1021, 0.5054, 0.8547], ["Si", 0.2462, 0.3196, 0.8935], ["O", 0.0587, 0.5514, 0.8031], ["O", 0.9861, 0.8333, 0.7555], ["Zr", 0.8903, 0.923, 0.7799], ["O", 0.1454, 0.9755, 0.6862], ["O", 0.6565, 0.8911, 0.7916], ["O", 0.8099, 0.1726, 0.7715], ["Zr", 0.7313, 0.0654, 0.7342], ["O", 0.4115, 0.4173, 0.8978], ["O", 0.1094, 0.8202, 0.8161], ["O", 0.7861, 0.4203, 0.6971], ["Zr", 0.3317, 0.9878, 0.6705], ["O", 0.7515, 0.9561, 0.6924], ["O", 0.0352, 0.0289, 0.9603], ["Zr", 0.2514, 0.5863, 0.8118], ["O", 0.1896, 0.2449, 0.8627], ["O", 0.1997, 0.8568, 0.9598], ["O", 0.827, 0.7312, 0.7978], ["Zr", 0.869, 0.4901, 0.9359], ["O", 0.4872, 0.047, 0.9645], ["Si", 0.268, 0.9628, 0.817], ["O", 0.8409, 0.1302, 0.9593], ["O", 0.3413, 0.6839, 0.9612], ["Zr", 0.6814, 0.2135, 0.6712], ["O", 0.8165, 0.2838, 0.9221], ["Zr", 0.4806, 0.2606, 0.7306], ["Zr", 0.1406, 0.4649, 0.6672], ["Zr", 0.0673, 0.8346, 0.8623], ["O", 0.5148, 0.045, 0.6467], ["O", 0.3005, 0.9415, 0.8518], ["O", 0.9054, 0.4931, 0.7496], ["O", 0.5052, 0.1623, 0.6942], ["Zr", 0.6432, 0.7611, 0.7161], ["O", 0.7157, 0.2485, 0.8126], ["Zr", 0.636, 0.5435, 0.8078], ["O", 0.8122, 0.9381, 0.7434], ["O", 0.9409, 0.1364, 0.9016], ["O", 0.0392, 0.5422, 0.9618], ["O", 0.5203, 0.413, 0.6997], ["Zr", 0.4307, 0.8754, 0.8689], ["O", 0.0436, 0.5571, 0.9084], ["Zr", 0.7364, 0.32, 0.7714], ["O", 0.6158, 0.3965, 0.7581], ["O", 0.5266, 0.509, 0.65], ["O", 0.2219, 0.841, 0.6436], ["O", 0.4013, 0.9461, 0.9126], ["O", 0.79, 0.2044, 0.7048], ["O", 0.2951, 0.6133, 0.6465], ["O", 0.7574, 0.3797, 0.865], ["Si", 0.792, 0.9789, 0.6585], ["O", 0.1983, 0.185, 0.9168], ["Si", 0.4414, 0.4809, 0.6812], ["O", 0.5062, 0.4943, 0.9604], ["Si", 0.1627, 0.1804, 0.9515], ["O", 0.8453, 0.628, 0.959], ["O", 0.8997, 0.0326, 0.8184], ["Zr", 0.3815, 0.897, 0.7523], ["O", 0.2768, 0.3715, 0.6815], ["Zr", 0.5372, 0.4119, 0.9271], ["O", 0.2911, 0.6832, 0.8961], ["O", 0.0548, 0.4623, 0.7063], ["Si", 0.5351, 0.734, 0.7824], ["Zr", 0.277, 0.0153, 0.9278], ["O", 0.359, 0.7258, 0.8415], ["O", 0.2983, 0.1475, 0.6472], ["Zr", 0.8965, 0.411, 0.8341], ["Zr", 0.2797, 0.2672, 0.7992], ["O", 0.9924, 0.6612, 0.7034], ["O", 0.2139, 0.3946, 0.8105], ["O", 0.303, 0.1708, 0.9625], ["O", 0.6768, 0.839, 0.6433], ["O", 0.8079, 0.4953, 0.8027], ["O", 0.5425, 0.8858, 0.7339], ["O", 0.1032, 0.2843, 0.6436], ["O", 0.3059, 0.8834, 0.71], ["O", 0.6783, 0.3578, 0.6452], ["O", 0.2328, 0.0869, 0.8191], ["O", 0.269, 0.0701, 0.7385], ["Zr", 0.1057, 0.8465, 0.7204], ["Zr", 0.2171, 0.7064, 0.9366], ["O", 0.4694, 0.625, 0.6956], ["O", 0.67, 0.3413, 0.9567], ["O", 0.0895, 0.1105, 0.7723], ["O", 0.7917, 0.122, 0.6465], ["Zr", 0.1444, 0.1541, 0.6711], ["Si", 0.8348, 0.142, 0.924], ["O", 0.9687, 0.9316, 0.8652], ["O", 0.6575, 0.5528, 0.8509], ["O", 0.4645, 0.2055, 0.9155]]}, "definitions": "The barrier for holes is the channel's valence edge less the insulator's, and that for electrons is the insulator's conduction edge less the channel's. By our own rule, the glass's valence edge passes over one filled level for every 20 anions, which in oxides usually puts it 0.2 to 0.7 eV under the highest, and with nitrogen can put it further. Its conduction edge passes over up to as many empty levels that are spread over fewer than ten atoms.", "run_times": ["r²SCAN and HSE06 on the channel's crystal (4 atoms): 11 s on 16 vCPUs (Intel Xeon).", "melt, quench and vibrations of the glass with PET-MAD, 6 runs (102 atoms): 1,764 to 1,959 s each on 4 vCPUs (AMD EPYC).", "r²SCAN relaxation of the glass in the DFT code, 6 runs (102 atoms): 129 to 312 s each on 16 vCPUs (AMD EPYC, Intel Xeon).", "levels of the glass in the DFT code, once with HSE06 and twice with dielectric-dependent PBE0, 6 runs (102 atoms): 191 to 314 s each on 16 vCPUs (AMD EPYC, Intel Xeon).", "melt and quench of the insulator on the channel with PET-MAD, 10 runs (288 atoms): 679 to 1,667 s each on 16 vCPUs (AMD EPYC, Intel Xeon).", "r²SCAN relaxation of the stack in the DFT code, 10 runs (378 atoms): 365 to 804 s each on 16 vCPUs (AMD EPYC, Intel Xeon)."]}